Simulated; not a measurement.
{"formula": "Ag3SbCl8", "space_group": "C222", "property": "band gap", "method": {"name": "HSE06, without phonons or spin–orbit coupling, but for the values that name the coupling", "program": "dft", "known_error": "In our tests on 80 compounds of Cu or Ag, HSE06 missed the measured gap by 0.35 eV on average, and was usually too narrow."}, "notes": ["The change that spin–orbit coupling makes to the gap is from HSE06 made self-consistent with it.", "Coordinates of k are in the reciprocal axes of the conventional cell."], "structure": {"cell": {"a": 7.74, "b": 9.469, "c": 8.603}, "sites": [["Ag", "2a", 0, 0, 0], ["Ag", "4k", 0.25, 0.25, 0.8026], ["Sb", "2d", 0, 0, 0.5], ["Cl", "4g", 0, 0.2587, 0], ["Cl", "4h", 0, 0.2503, 0.5], ["Cl", "8l", 0.2222, -0.008, 0.698]], "relaxed_in": "r²SCAN+rVV10", "starting_structure": "a calculated one from the Alexandria database"}, "values": {"band_gap_eV": 1.38, "gap_type": "indirect", "valence_top_at": "zone-boundary point k = (0, 1, 0)", "conduction_bottom_at": "Γ", "least_direct_gap_eV": 1.44, "least_direct_gap_at": "zone-boundary point k = (0, 1, 0)", "band_gap_with_spin_orbit_eV": 1.37, "least_direct_gap_with_spin_orbit_eV": 1.44}, "ground_state": {"method": "r²SCAN+rVV10", "program": "dft", "energy_above_hull_meV_per_atom": 64, "band_gap_eV": 0.51, "band_gap_with_spin_orbit_eV": 0.5, "magnetic_order": "none"}, "run_times": {"this_property": ["HSE06 single point with band energies (12 atoms, 64 k-points, bands at 2 k-points): 48 s on 16 vCPUs (Intel Xeon).", "HSE06 single point (12 atoms, 16 k-points): 12 s on 16 vCPUs (Intel Xeon).", "HSE06+SOC single point (12 atoms, 16 k-points): 86 s on 16 vCPUs (AMD EPYC).", "Together these used 39 vCPU-minutes."]}}